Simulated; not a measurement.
{"formula": "Ni7P4", "space_group": "P-6m2", "property": "orbital make-up of the electronic states", "method": {"name": "r²SCAN, with Löwdin's projections of the states", "program": "our DFT code", "known_error": "In our tests on 61 crystals, our DFT code and VASP agreed within 0.05 eV on a centre and 1 point on a share nine times in ten, but another choice of orbitals often changes a share by 10 to 60% of itself, and typically moves a centre by 0.1 eV, or by 0.3 for an early metal's d and 0.7 for a metal's p."}, "notes": ["Our DFT code projects the states on free atoms' orbitals, made orthogonal by Löwdin's method, and our own script averages over energy, so counts and shares are approximate.", "A shell's centre is the mean energy of the middle 80% of its filled states, over all its element's atoms, and its marks are the means around their 10% and 90% points. Its count includes its share of the bonds, so a formally empty shell has one too.", "Energies are from the Fermi level, and states are counted down to −12 eV, or −17 for P 3p. A shell may have gaps between its marks, so its centre is a mean and needn't be a level. Weight in a distant band can pull a mark far out, and the centre too.", "Densities of states are of both spins, and are converged to about 5%, except beside narrow peaks and in dips. Those at the Fermi level are averaged over about 0.1 eV, so beside a steep edge they take in its tail.", "The rest of the states lies in shells that aren't named, such as most elements' outer s, or in no orbital, as between the atoms. Most metals' empty p shells aren't projected on, so their neighbours' counts and shares take in part of that weight."], "caution": "The crystal's structure or ground state is in some doubt; see the notes after the results.", "values": {"filled_shells": {"Ni 3d": {"electrons_per_atom": 8.8, "centre_eV": -2.81, "lower_mark_eV": -5.1, "upper_mark_eV": -1.3}, "P 3p": {"electrons_per_atom": 3.8, "centre_eV": -5.72, "lower_mark_eV": -8.0, "upper_mark_eV": -2.0}}, "states_at_the_fermi_level_per_eV_per_atom": 0.66, "mean_states_per_eV_per_atom_in_ranges_from_the_fermi_level": {"−1.5 to 0 eV": 0.53, "−0.3 to 0 eV": 0.52, "0 to 0.3 eV": 0.64, "0 to 1.5 eV": 0.52}, "shares_at_the_fermi_level_percent": {"Ni 3d": 66, "P 3p": 23, "the rest": 11}, "states_at_the_fermi_level_per_eV_per_atom_of_its_element": {"Ni 3d": 0.69, "P 3p": 0.42}}, "structure": {"cell": {"a": 6.678, "c": 3.231}, "sites": [["Ni", "1a", 0, 0, 0], ["Ni", "3j", 0.5363, 0.4637, 0], ["Ni", "3k", 0.1961, 0.8039, 0.5], ["P", "1c", "1/3", "2/3", 0], ["P", "3k", 0.8267, 0.1733, 0.5]], "relaxed_in": "r²SCAN", "starting_structure": "a calculated one from the Alexandria database"}, "ground_state": {"method": "r²SCAN", "program": "our DFT code", "energy_above_hull_meV_per_atom": 95, "magnetic_order": "antiferromagnetic"}, "notes_on_the_results": {"notes": ["Within 1.5 eV of the Fermi level the density of states, per eV and atom and averaged over about 0.1 eV, is highest (1.53) at the lower end of that range. Within 1.5 eV of the Fermi level it is lowest (0.30) at −0.80 eV.", "The remaining notes are on the crystal's structure and ground state.", "Only some starts reach its moments, and DFT often gives such a metal moments that the real one lacks, so this one's may not be real."]}, "run_times": {"this_property": ["Our DFT code, r²SCAN single point with density of states (22 atoms, 198 k-points, 1,200-point k-mesh for the density of states, spin-polarised): 4.1 min on 16 vCPUs (AMD EPYC)."]}}